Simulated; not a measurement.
{"formula": "Fe3Ni", "space_group": "I4/mmm", "property": "Bader charges", "method": {"name": "r²SCAN, with Bader's analysis of the density", "program": "our DFT code", "known_error": "In our tests on over 100 crystals, our DFT code's and VASP's mean charges of an element differed by 0.01 e in the median, and by about 0.3 e at most, in perchlorates, where our DFT code's match a calculation with all the electrons."}, "notes": ["Sites are numbered by element in the order of the structure's list, and are given only where an element's atoms differ by 0.05 e or more.", "A Bader charge is not an oxidation state: in a salt it's usually smaller, and in an alloy it also counts how the atoms share the space.", "Our own script averages the atoms' charges, and gives any maximum of the density on a bond between two like atoms of a non-metal or metalloid to those atoms.", "Electrons between the atoms, as in an electride, count as an atom's unless the density has a maximum there.", "The remaining notes are on the crystal's structure and ground state.", "r²SCAN puts the magnetic metals Cr, Fe and Co too low in energy beside many of their compounds, so one that has been made can seem unstable, most of all where that element is among its competing phases.", "r²SCAN can give a metal moments that are too large, or that the real one lacks, and can choose the wrong order."], "values": {"mean_charges_e": {"Fe": 0.15, "Ni": -0.46}, "charges_of_unlike_sites_e": {"Fe1": 0.22, "Fe2": 0.12}, "mean_basin_volumes_Å3": {"Fe": 11.4, "Ni": 12.4}}, "structure": {"cell": {"a": 3.46, "c": 7.806}, "sites": [["Fe", "2a", 0, 0, 0], ["Fe", "4d", 0, 0.5, 0.25], ["Ni", "2b", 0, 0, 0.5]], "relaxed_in": "r²SCAN", "starting_structure": "a calculated one from the Alexandria database"}, "ground_state": {"method": "r²SCAN", "program": "our DFT code", "energy_above_hull_meV_per_atom": 61, "magnetic_order": "ferromagnetic"}, "notes_on_the_results": {"notes": ["The remaining notes are on the crystal's structure and ground state.", "Another structure of this formula, one built by analogy with a form of Fe₃Co, in space group P4/mmm, lies 37 meV per atom below the crystal."]}, "run_times": {"this_property": ["Our DFT code, r²SCAN single point with Bader charges (4 atoms, 4,500 k-points, spin-polarised): 71 s on 4 vCPUs (Intel Xeon)."]}}